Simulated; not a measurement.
{"stack_from_the_bottom_up": "Ru(0001) | about 15 Å of melt-quenched TiN | Ru(0001)", "subject": "The electrical resistance and the adhesion of a thin melt-quenched film between two conductors, as at the floor of a via in a chip's wiring.", "series": ["Conductors on both sides of about 15 Å of melt-quenched TiN (what changes is the conductor)", "Films of melt-quenched TiN between two crystals of Ru(0001) (what changes is the film's thickness)"], "method": {"structure": "Plane-wave PAW r²SCAN in our DFT code, at 0 K, with a smooth cutoff centred on 510 eV and no spin–orbit coupling. The slab has 224 atoms and 76 Å², with vacuum beyond it and a dipole correction. Its crystals share one plane lattice, at which each bulk was relaxed along the normal. Each lead's outer planes keep that bulk's spacing, and the upper ones move as one block. The rest was relaxed with 12 k-points in the plane and 0.2 eV of Gaussian smearing, without spin.", "search": "The film's atoms were placed at random and heated to 4750 K between frozen leads, at a chosen density, on the learned potential PET-MAD-XS. It was cooled at once or within up to 7 ps (with every mass set to 40 u), and then briefly warmed to 700 K with the leads and its thickness free. Of 45 such quenches, PET-MAD picked the lowest that kept both leads whole and were nowhere much ordered, or else the least ordered. r²SCAN relaxed 3, which can order one further, and its lowest is given. So they're small samples of a very fast quench, chosen against order, and neither the film's lowest form nor a deposited film.", "resistance": "Landauer transmission at zero bias between two semi-infinite perfect crystals, from plane-wave PAW DFT in our DFT code, in r²SCAN, PBEsol and LAK (the meta-GGA of Lebeda, Aschebrock and Kümmel), all on one structure. The junction's potential comes from a slab of 356 atoms, with about 15 Å or more of each crystal, k-points that span 38 Å or more, a Gaussian smearing of 0.1 eV and no search for lower electronic states. Each crystal's potential comes from a bulk run of its own. The plane waves fade out smoothly around 510 eV in r²SCAN, 480 eV in PBEsol and 570 eV in LAK. The conductance per area, G, is averaged over the electrons' energies at 300 K, with the atoms at rest, and is summed over 74 inequivalent k-points in r²SCAN, on a fixed mesh of 12×12. With G₁ and G₂ the perfect crystals' ballistic conductances, the specific resistance is 1/G − (1/G₁ + 1/G₂)/2, a formula that takes the arriving electrons' directions to be randomised. 1 fΩ m² is 10⁻¹⁵ Ω m².", "adhesion": "The stack is parted at the weakest rigid cut that was found, which may run through the film, along one of its faces or just inside a lead. The rigid work of separation leaves each half's atoms as they were. The potentials ranked 62 partings, and r²SCAN their best 2. The relaxed work is the same cut's, and is lowered by any energy that the quenched film frees by rearranging, so that cut or another may relax to much less. The whole film is also parted rigidly from each lead, which strips off any of its light atoms that have bonded to that lead, and can leave one with no neighbour. Each half keeps the stack's plane lattice, and for the relaxed work was shaken and relaxed by r²SCAN, with no search for reconstructions. The energies are single points with 24 k-points and 0.15 eV of smearing, extrapolated to none, each with a search for lower electronic states, which tries other magnetic orders in r²SCAN only. PBEsol and RPBE use r²SCAN's structures, scaled evenly to their own mean volume of the two leads."}, "checks_and_errors": {"resistance": "This method missed its lab check. On sharp joins of 27 pairs of elemental metals, the main method differed from the resistances measured in cold, mostly sputtered multilayers by a factor of 1.8 on average, with 16 too high, and several off by over threefold. A magnet counted by a quarter of the sum of its two spins' resistances. Without the 4 pairs that mix most in those samples the mean factor was 1.6. Where two pairs' measurements differ by over 75%, it ordered them rightly 83% of the time. Through a layer of h-BN it was many orders of magnitude under the one measurement, whose transferred sheet may not have been in clean contact. We found no usable measurement for a conducting liner, a residue or a compound's join. As a second code, SIESTA with TBtrans repeated 88 of our smaller junctions in PBEsol, on the same structures and by the same formula. Of those, 53 had a liner or residue, and 81 were drawn at random. It gave no result on 2 more. It hadn't finished 2 more. Our DFT code's whole resistance differed from SIESTA's by a median 1.9%, and by at most 17%.", "adhesion": "Works of adhesion missed our lab check, on 12 similar pairs, nearly all with Cu. Clean cells at 0 K differed from the measurements, most of which were made hot, by 99% of their size on average (10 too high).", "our_tests_of_these_stacks": "In 12 stacks without a quenched film, longer leads with refined k-points moved the resistance by under 4%, but by 9% through graphene, and in eight denser k-points moved the work by under 1%. The other samples show how much the arrangement matters. No wider repeat or slower quench was tried.", "limits": "Each sample is one small periodic patch, whose atoms are at rest. Semilocal functionals can make an oxide or a nitride conduct too well."}, "layers_in_r²SCAN": {"lower Ru": {"crystal": "hcp", "surface_cells": 12, "principal_strains_in_the_plane_percent": [0.0, 0.0], "strain_along_the_normal_percent": 0.0}, "TiN": {"atoms": {"Ti": 52, "N": 52}, "atoms_per_nm2": 136.8, "range_of_their_heights_A": 15.04}, "upper Ru": {"crystal": "hcp", "surface_cells": 12, "principal_strains_in_the_plane_percent": [0.0, 0.0], "strain_along_the_normal_percent": 0.0, "least_angle_between_its_closest_rows_and_those_of_the_crystal_below_deg": 0}}, "resistance": {"by_method": {"r²SCAN": {"specific_resistance_fOhm_m2": 7.14, "conductance_per_fOhm_m2": 0.1293, "perfect_crystal's_ballistic_conductance_per_fOhm_m2": 1.69, "percent_of_channels_reflected": 92.4, "change_in_the_resistance_on_every_other_k_point_percent": 0.1}, "PBEsol": {"specific_resistance_fOhm_m2": 6.4, "conductance_per_fOhm_m2": 0.143, "perfect_crystal's_ballistic_conductance_per_fOhm_m2": 1.68, "percent_of_channels_reflected": 91.5, "change_in_the_resistance_on_every_other_k_point_percent": 0.3}, "LAK": {"specific_resistance_fOhm_m2": 7.53, "conductance_per_fOhm_m2": 0.1231, "perfect_crystal's_ballistic_conductance_per_fOhm_m2": 1.7, "percent_of_channels_reflected": 92.8, "change_in_the_resistance_on_every_other_k_point_percent": -0.1}}, "range_across_methods_as_percent_of_their_mean": 16.2, "what_it_adds_to_a_via_of_10_by_10_nm_in_r²SCAN_ohm": 71.4}, "adhesion": {"the weakest cut": {"rigid_work_of_separation_J_m2": {"r²SCAN": 3.5, "PBEsol": 3.61, "RPBE": 2.77}, "relaxed_work_of_separation_J_m2": {"r²SCAN": 2.23, "PBEsol": 2.35, "RPBE": 1.58}, "where": "The cut leaves 9 N + 8 Ti of the film below it and 44 Ti + 43 N above.", "work_functions_of_the_relaxed_faces_in_r²SCAN_eV": {"lower half": 3.79, "upper half": 3.42}}, "lower Ru | TiN": {"rigid_work_of_parting_the_whole_film_from_that_lead_J_m2": {"r²SCAN": 4.59, "PBEsol": 4.86, "RPBE": 3.79}}, "TiN | upper Ru": {"rigid_work_of_parting_the_whole_film_from_that_lead_J_m2": {"r²SCAN": 4.22, "PBEsol": 4.49, "RPBE": 3.49}}}, "other_samples": [{"r²SCAN_energy_over_the_given_form_J_m2": 0.673, "r²SCAN_specific_resistance_fOhm_m2": 5.4, "r²SCAN_rigid_work_of_separation_J_m2": 3.71, "r²SCAN_relaxed_work_of_separation_J_m2": 2.68, "notes": ["The film is disordered, apart from any layering.", "The cut parts the whole film cleanly from the upper lead.", "As the halves relaxed, 2 of the film's 104 atoms moved by over 0.5 Å, and the furthest went 0.6 Å."]}, {"r²SCAN_energy_over_the_given_form_J_m2": 0.731, "r²SCAN_specific_resistance_fOhm_m2": 5.05, "r²SCAN_rigid_work_of_separation_J_m2": 3.6, "r²SCAN_relaxed_work_of_separation_J_m2": 3.12, "notes": ["The film is disordered, apart from any layering.", "The cut parts the whole film cleanly from the upper lead.", "As the halves relaxed, none of the film's 104 atoms moved by over 0.5 Å, and the furthest went 0.5 Å."]}], "with_copper_for_comparison": {"Cu(111) | about 15 Å of melt-quenched TiN | Cu(111)": {"specific_resistance_fOhm_m2": {"r²SCAN": 4.85, "PBEsol": 4.56, "LAK": 5.03}, "rigid_work_of_separation_J_m2": {"r²SCAN": 2.39, "PBEsol": 2.61, "RPBE": 1.78}, "notes": ["The cut parts the whole film cleanly from the lower lead."]}}, "bonds_and_charges_in_r²SCAN": {"TiN": {"its_atoms": {"Ti": {"atoms": 52, "mean_bader_charge_e": 1.73}, "N": {"atoms": 52, "mean_bader_charge_e": -1.68}}, "their_neighbours": {"N-N": {"shortest_A": 2.48}, "N-Ti": {"shortest_A": 1.86, "within_2.59_A": {"for_each_atom": 4.7, "mean_A": 2.11}}, "N-Ru": {"shortest_A": 1.94, "within_2.59_A": {"for_each_atom": 0.3, "mean_A": 2.1}}, "Ti-N": {"shortest_A": 1.86, "within_2.59_A": {"for_each_atom": 4.7, "mean_A": 2.11}}, "Ti-Ti": {"shortest_A": 2.56, "within_3.48_A": {"for_each_atom": 8.1, "mean_A": 3.03}}, "Ti-Ru": {"shortest_A": 2.32, "within_3.48_A": {"for_each_atom": 1.1, "mean_A": 2.96}}}, "the_leads'_atoms_that_it_touches_beyond_that_range": {"Ru": {"atoms": 24, "mean_bader_charge_e": -0.12}}}, "the leads' deeper relaxed planes": {"lower Ru": {"Ru": {"atoms": 24, "mean_bader_charge_e": 0.01}}, "upper Ru": {"Ru": {"atoms": 24, "mean_bader_charge_e": 0.01}}}, "net_bader_charge_e_per_nm2": {"lower Ru": -0.5, "TiN": 3.3, "upper Ru": -2.8}}, "notes": ["The film is disordered, apart from any layering: in its most ordered slice of 16 heavy atoms, the strongest Bragg peak off the normal has 0.82 of a lattice's amplitude, against 0.71 for random places.", "Of its 52 N atoms, the lower lead bonds to 5 and the upper to 4.", "As the halves relaxed, 17 of the film's 104 atoms moved by over 0.5 Å, and the furthest went 1.7 Å.", "r²SCAN found moments of up to 0.6 μB in the upper half, 0.4 μB in the rigid lower half and 1.0 μB in the rigid upper half, counting the slab's far faces.", "PBEsol found moments of up to 0.2 μB in the upper half, 0.2 μB in the rigid lower half and 0.6 μB in the rigid upper half, counting the slab's far faces.", "RPBE found moments of up to 0.5 μB in the upper half, 0.3 μB in the rigid lower half and 0.8 μB in the rigid upper half, counting the slab's far faces."], "structure": {"about": "The relaxed slab. Its first 24 atoms and its next 24 are perfect crystal, which the lower and the upper lead continue.", "cell_A": [[9.3681, 0.0, 0.0], [-4.684, 8.113, 0.0], [0.0, 0.0, 48.0]], "atoms_A": [["Ru", 0.0, 0.0, 8.631], ["Ru", 0.0, 2.704, 8.631], ["Ru", 0.0, 5.409, 8.631], ["Ru", 4.684, 0.0, 8.631], ["Ru", 4.684, 2.704, 8.631], ["Ru", 4.684, 5.409, 8.631], ["Ru", -2.342, 6.761, 8.631], ["Ru", 2.342, 1.352, 8.631], ["Ru", 2.342, 4.057, 8.631], ["Ru", 2.342, 6.761, 8.631], ["Ru", 7.026, 1.352, 8.631], ["Ru", -2.342, 4.057, 8.631], ["Ru", -3.903, 6.761, 6.5], ["Ru", 0.781, 1.352, 6.5], ["Ru", 0.781, 4.057, 6.5], ["Ru", 0.781, 6.761, 6.5], ["Ru", 5.465, 1.352, 6.5], ["Ru", 5.465, 4.057, 6.5], ["Ru", -1.561, 5.409, 6.5], ["Ru", 3.123, 0.0, 6.5], ["Ru", 3.123, 2.704, 6.5], ["Ru", 3.123, 5.409, 6.5], ["Ru", 7.807, 0.0, 6.5], ["Ru", -1.561, 2.704, 6.5], ["Ru", 0.312, 7.86, 39.044], ["Ru", 0.312, 5.155, 39.044], ["Ru", 0.312, 2.451, 39.044], ["Ru", -4.372, 7.86, 39.044], ["Ru", 4.996, 5.155, 39.044], ["Ru", 4.996, 2.451, 39.044], ["Ru", 2.654, 1.099, 39.044], ["Ru", -2.03, 6.508, 39.044], ["Ru", -2.03, 3.803, 39.044], ["Ru", 7.338, 1.099, 39.044], ["Ru", 2.654, 6.508, 39.044], ["Ru", 2.654, 3.803, 39.044], ["Ru", 1.093, 6.508, 41.175], ["Ru", 1.093, 3.803, 41.175], ["Ru", 1.093, 1.099, 41.175], ["Ru", -3.591, 6.508, 41.175], ["Ru", 5.777, 3.803, 41.175], ["Ru", 5.777, 1.099, 41.175], ["Ru", -1.249, 7.86, 41.175], ["Ru", -1.249, 5.155, 41.175], ["Ru", -1.249, 2.451, 41.175], ["Ru", 3.435, 7.86, 41.175], ["Ru", 3.435, 5.155, 41.175], ["Ru", 3.435, 2.451, 41.175], ["Ru", -3.859, 6.752, 15.009], ["Ru", 0.764, 1.325, 15.15], ["Ru", 0.703, 4.03, 15.069], ["Ru", 0.741, 6.83, 14.938], ["Ru", 5.452, 1.371, 14.966], ["Ru", 5.531, 4.042, 14.953], ["Ru", -1.635, 5.411, 15.018], ["Ru", 3.154, 0.046, 14.958], ["Ru", 3.18, 2.623, 15.018], ["Ru", 3.228, 5.452, 15.264], ["Ru", 7.721, 0.027, 15.188], ["Ru", 7.763, 2.703, 14.834], ["Ru", 9.341, -0.004, 12.983], ["Ru", 0.028, 2.707, 12.909], ["Ru", -0.002, 5.394, 12.842], ["Ru", 4.696, 0.019, 12.824], ["Ru", 4.675, 2.701, 12.871], ["Ru", 4.67, 5.416, 12.94], ["Ru", -2.348, 6.761, 12.899], ["Ru", 2.325, 1.362, 12.928], ["Ru", 2.336, 4.07, 12.935], ["Ru", 2.356, 6.746, 12.948], ["Ru", 7.016, 1.328, 12.843], ["Ru", -2.355, 4.094, 12.806], ["Ru", 5.45, 6.77, 10.777], ["Ru", 0.768, 1.337, 10.764], ["Ru", 0.786, 4.05, 10.755], ["Ru", 0.79, 6.758, 10.745], ["Ru", 5.462, 1.362, 10.75], ["Ru", 5.447, 4.069, 10.749], ["Ru", -1.558, 5.42, 10.748], ["Ru", 3.108, 0.011, 10.757], ["Ru", 3.105, 2.709, 10.768], ["Ru", 3.117, 5.409, 10.766], ["Ru", 3.128, 8.096, 10.775], ["Ru", -1.556, 2.7, 10.746], ["Ru", 1.098, 6.54, 32.508], ["Ru", 1.175, 3.725, 32.511], ["Ru", 1.087, 1.022, 32.712], ["Ru", -3.532, 6.438, 32.643], ["Ru", 5.741, 3.773, 32.668], ["Ru", 5.755, 1.131, 32.782], ["Ru", -1.249, 7.913, 32.73], ["Ru", -1.221, 5.171, 32.643], ["Ru", -1.306, 2.502, 32.73], ["Ru", 3.42, 7.926, 32.544], ["Ru", 3.445, 5.184, 32.623], ["Ru", 3.46, 2.433, 32.784], ["Ru", 0.316, 7.838, 34.793], ["Ru", 0.328, 5.138, 34.727], ["Ru", 0.306, 2.462, 34.763], ["Ru", -4.374, 7.829, 34.746], ["Ru", 4.965, 5.161, 34.837], ["Ru", 4.995, 2.456, 34.857], ["Ru", 2.631, 1.099, 34.853], ["Ru", -2.025, 6.495, 34.78], ["Ru", -2.042, 3.832, 34.818], ["Ru", 7.343, 1.091, 34.789], ["Ru", 2.641, 6.515, 34.707], ["Ru", 2.639, 3.841, 34.746], ["Ru", 1.1, 6.491, 36.893], ["Ru", 1.089, 3.806, 36.897], ["Ru", 1.071, 1.093, 36.912], ["Ru", -3.59, 6.512, 36.917], ["Ru", 5.775, 3.812, 36.924], ["Ru", 5.779, 1.093, 36.917], ["Ru", -1.252, 7.853, 36.915], ["Ru", -1.232, 5.156, 36.926], ["Ru", -1.252, 2.452, 36.908], ["Ru", 3.431, 7.851, 36.91], ["Ru", 3.413, 5.166, 36.917], ["Ru", 3.416, 2.459, 36.936], ["Ti", -1.454, 5.799, 21.969], ["N", 4.521, 0.391, 25.801], ["Ti", 5.63, 2.722, 28.299], ["N", 2.382, 5.592, 26.717], ["N", 5.788, 1.693, 19.421], ["N", 2.015, 7.194, 20.531], ["N", 8.094, 0.04, 30.394], ["Ti", 1.538, 6.029, 22.253], ["Ti", 5.119, 7.206, 30.358], ["N", 4.873, 4.524, 19.697], ["Ti", 5.335, 4.873, 17.346], ["Ti", 2.911, 5.154, 24.727], ["N", 8.187, 0.414, 25.56], ["N", -0.998, 2.214, 20.504], ["Ti", 4.535, 7.576, 17.473], ["Ti", 4.828, 7.239, 26.231], ["Ti", 0.92, 0.729, 28.238], ["N", 4.996, 5.119, 31.186], ["Ti", 6.867, 3.522, 19.728], ["N", 4.519, 7.049, 28.202], ["Ti", 0.61, 3.651, 20.551], ["Ti", 5.597, 6.203, 23.329], ["N", -3.03, 6.546, 17.931], ["Ti", 4.112, 2.661, 19.741], ["N", 6.048, 0.062, 27.834], ["N", 7.287, 2.564, 29.578], ["Ti", 0.367, 8.094, 23.831], ["Ti", -2.17, 6.263, 28.014], ["N", 1.22, 4.78, 18.882], ["Ti", 3.75, 0.881, 27.742], ["N", -2.283, 7.776, 29.343], ["Ti", 3.665, 3.721, 30.376], ["N", -0.901, 5.17, 29.345], ["N", 3.588, 3.535, 23.728], ["Ti", 1.745, 3.064, 17.72], ["Ti", 6.41, 1.071, 26.199], ["N", -1.415, 5.308, 19.99], ["N", 4.34, 1.839, 29.583], ["Ti", 1.551, 2.746, 23.148], ["Ti", 5.723, 0.793, 21.309], ["Ti", -0.402, 2.264, 25.568], ["N", 6.562, 1.207, 23.029], ["N", 7.064, 2.772, 26.726], ["N", -0.043, 5.504, 16.227], ["N", 1.368, 3.366, 25.136], ["N", 2.341, 3.951, 16.15], ["N", 3.335, 1.945, 18.077], ["N", 0.034, 1.32, 23.166], ["Ti", 3.472, 2.217, 25.146], ["N", -0.144, 7.342, 21.873], ["Ti", 3.264, 8.085, 23.672], ["N", -1.715, 3.356, 24.39], ["N", -2.994, 7.264, 21.645], ["N", 1.457, 2.918, 30.461], ["N", 3.714, 2.875, 27.14], ["Ti", -1.165, 3.63, 28.119], ["N", 4.425, 2.3, 21.628], ["Ti", 7.533, 0.586, 19.406], ["N", 3.544, 5.793, 17.448], ["Ti", -0.226, 4.832, 24.328], ["Ti", 6.802, 4.34, 30.418], ["N", 7.152, 3.707, 17.896], ["Ti", -0.919, 6.825, 30.493], ["N", 3.568, 6.221, 22.908], ["N", -0.253, 7.386, 18.103], ["N", -1.915, 5.935, 24.004], ["Ti", -1.8, 7.447, 25.299], ["Ti", -3.454, 6.266, 19.929], ["Ti", 1.859, 3.651, 27.079], ["N", 7.239, 0.327, 17.374], ["Ti", 2.591, 1.28, 30.519], ["N", 4.447, 7.547, 19.602], ["Ti", 3.073, 5.731, 19.524], ["N", 2.713, 4.908, 29.092], ["Ti", 3.028, 0.659, 21.933], ["Ti", 5.141, 1.01, 17.594], ["N", 2.9, 0.841, 23.823], ["N", 6.127, 4.66, 28.178], ["Ti", 0.392, 0.726, 21.176], ["N", 1.933, 0.017, 26.786], ["Ti", 0.267, 6.519, 19.777], ["N", 0.674, 1.401, 17.346], ["Ti", -0.382, 1.931, 30.587], ["Ti", 2.56, 6.941, 28.831], ["N", -0.929, 5.6, 26.413], ["N", 0.3, 2.47, 27.507], ["Ti", -1.237, 2.173, 17.066], ["N", 1.791, 2.059, 21.032], ["Ti", -1.282, 5.512, 17.819], ["Ti", 2.481, 0.252, 17.335], ["N", 0.169, 4.294, 22.409], ["Ti", 6.161, 0.841, 30.44], ["Ti", 4.159, 4.937, 27.602], ["Ti", 1.01, 4.897, 30.193], ["N", 1.292, 6.395, 24.34], ["N", 1.057, 6.925, 30.362], ["N", 4.872, 5.426, 25.494], ["Ti", 1.655, 6.495, 17.267], ["Ti", -1.231, 2.686, 22.598], ["N", 5.977, 4.563, 22.304], ["Ti", 0.762, 6.632, 26.343], ["Ti", 3.984, 4.412, 21.952], ["Ti", 5.545, 2.908, 23.31], ["Ti", -2.642, 4.588, 25.739]]}, "run_times": ["r²SCAN relaxation of a bulk crystal, in our DFT code (2 atoms): 8 s on 8 vCPUs (AMD EPYC).", "r²SCAN relaxation of the bulk crystals on their common plane lattice, in our DFT code (2 atoms): 11 s on 8 vCPUs (AMD EPYC).", "melting and quenching of the film with the learned potentials PET-MAD-XS and PET-MAD (224 atoms): 1,915 s on 16 vCPUs (AMD EPYC).", "r²SCAN relaxation of the stack, in our DFT code, 3 runs (224 atoms): 67 to 264 s each on one H200.", "r²SCAN single point, in our DFT code, 29 runs (60 to 224 atoms): 46 to 404 s each on one H200.", "search for the weakest rigid cut with the learned potentials PET-MAD-XS and PET-MAD, 3 runs (224 atoms): 162 to 210 s each on 16 vCPUs (AMD EPYC, Intel Xeon).", "r²SCAN relaxation of one of the parted halves, in our DFT code, 8 runs (60 to 164 atoms): 14 to 90 s each on one H200.", "PBEsol relaxation of a bulk crystal, in our DFT code (2 atoms): 10 s on 8 vCPUs (AMD EPYC).", "PBEsol single point, in our DFT code, 9 runs (60 to 224 atoms): 21 to 90 s each on one H200.", "RPBE relaxation of a bulk crystal, in our DFT code (2 atoms): 10 s on 8 vCPUs (AMD EPYC).", "RPBE single point, in our DFT code, 9 runs (60 to 224 atoms): 27 to 89 s each on one H200.", "r²SCAN transmission in our DFT code, 3 runs (356 atoms): 225 to 235 s each on one H200.", "PBEsol transmission in our DFT code (356 atoms): 212 s on one H200.", "LAK transmission in our DFT code (356 atoms): 229 s on one H200.", "r²SCAN single point, in our DFT code, in which at least one calculation stopped for want of memory, 2 runs: 534 to 582 s each on 16 vCPUs (AMD EPYC)."]}